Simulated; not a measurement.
{"material": "rock-salt MgO with 4 Be for Mg in 16 formula units, with its cations in a quasi-random order, as a (111) film at 0% biaxial strain", "wanted": "its permittivity, soft modes and gap, as a capacitor's dielectric", "series": ["rock-salt MgO with n times 1 Be for Mg, with its cations in a quasi-random order, as a (111) film at 0% biaxial strain: the share changes", "rock-salt MgO with 4 Be for Mg in 16 formula units, with its cations in a quasi-random order, as a (hkl) film at 0% biaxial strain: the film's plane changes", "rock-salt MgO with 4 Be for Mg in 16 formula units, with its cations in a quasi-random order, as a (111) film under biaxial strain: the strain changes"], "method": "Plane-wave PAW DFT in VASP 6.6.1 (a patched build, r10), at 0 K and without spin, in a neutral periodic cell, Mg₁₂Be₄O₁₆. It has a cutoff of 600 eV, mostly the GW potentials, a correction for Pulay stress, and 16 k-points, moved a quarter of a step off Γ. Its cations' order is the one in that cell whose pair correlations are nearest to a random alloy's. The learned potential PET-MAD searched for distortions from 33 shaken starts, and PBEsol relaxed its lowest 2 minima and went on from the lowest. As each Be can leave its site in many ways, the stress-free cell at first had three searches, of which a later one replaced the first only if PBEsol put it 3 meV per formula unit lower. As the cell repeats, its added Be atoms form endless rows of sites under 4 Å apart. Each functional relaxed the atoms and the lattice itself, and went on downhill wherever a vibration at Γ was unstable, alone or with a strain, whose stiffness was taken from the learned potential. So only distortions with this cell's period were tried. PBEsol then relaxed the cell again from the lowest minimum of at least eight more searches, each four times as long as the first and from another seed. None ended in another form of this phase that was clearly lower. Lower forms may remain. The film is a bulk cell with no surfaces, which can stretch and shear out of its plane. Its strain is counted from the stress-free cell's lattice in the same functional, with the shear that its dopants' order gives it, and is positive in tension. Force constants are by central differences: along all 93 directions in PBEsol, and along the soft and polar ones (9 in r²SCAN+rVV10 and 11 in the LDA) in the others, with PBEsol's between the rest. Optical permittivities and Born charges are by perturbation theory, which VASP doesn't have for meta-GGAs. So each permittivity that is labelled r²SCAN+rVV10 has that functional's structure and forces, but PBEsol's optical part and Born charges on that structure. For fields of 1 MV/cm, the atoms are relaxed at fixed strain under the field's forces on their zero-field Born charges, with the symmetry that the field leaves. Gaps are on a finer mesh through Γ. A hybrid's is for the r²SCAN+rVV10 structure, as PBEsol's gap there plus the hybrid's change from it on a coarse mesh. The dielectric-dependent hybrid is PBE0 with its share of exact exchange set to 1 over PBEsol's mean optical permittivity there.", "definitions": "Permittivities are relative and at fixed strain, for one domain with classical ions at 0 K, and have no part from moving walls, hopping defects or carriers. a, b and c are the conventional axes of the ideal rock-salt structure, as this cell deforms them. Where it shears them, values along a, b and c are along the three perpendicular directions that lie nearest to them. A mean is a third of the trace. A numerical range is for every force constant being 0.1 eV/Å² stiffer or softer, and a permittivity is given as over a value where a direction that carries a dipole is too flat to resolve. The permittivity between two fields is the change in electric displacement over the change in field, each applied to the relaxed cell. An axis's soft mode is the lowest transverse vibration that gives at least a tenth of the ions' permittivity along it, or else the one that gives most. Where several give about a tenth, a slight change in the forces can change which that is. Even with no strain, a film's plane can split equal vibrations, and so their share. A negative frequency is an imaginary one. A polar distortion is one that allows a polarisation which the ions on their ideal sites wouldn't, and may be only a dopant's off-centring. Shifts are from the nearest ideal sites, less the anions' mean shift. Their polarisation has no part from the electrons, and includes that of the atoms that move around a dopant or vacancy, which isn't ferroelectricity. Space groups hold within 0.012 Å, and coordinations are Hoppe's effective ones. A cell's framework is the bonds of the cations on Mg's sites, up to 1.3 times each one's mean length. The cell counts as its phase while it keeps most of the ideal framework's bonds, gains few others, and keeps roughly its shape, so it may be tilted, distorted, or rebuilt around a dopant.", "known_errors": ["Against measurements, where the first method is judged by marks that were set beforehand. In these checks alone, a cell with any polar distortion counts as having a 1/ε of 0, since none of the measured crystals is ferroelectric.", "1/ε of rock-salt oxides at room temperature, in r²SCAN+rVV10, PBEsol and the LDA: 4 values are off by a mean 20%, 32% and 29%, or with signs −18%, −32% and −27% (mark 20%). That passes.", "1/ε between undoped oxides or their axes, in r²SCAN+rVV10, PBEsol and the LDA: 20 changes are off by 23%, 24% and 26% of their mean size (mark 50%); the sign is right in 20, 20 and 20 of 20 (mark 80%). That passes. Scored again afterwards, with each polar cell's own permittivity: 20 changes are off by 24%, 26% and 26% of their mean size; the sign is right in 20, 19 and 20 of 20.", "1/ε with doping or alloying, in rutile, perovskites and MgO, where Al in rutile has only a sign, in r²SCAN+rVV10, PBEsol and the LDA: 7 changes are off by 132%, 122% and 136% of their mean size (mark 50%); the sign is right in 8, 5 and 7 of 10 (mark 80%). That misses. Scored again afterwards, with each polar cell's own permittivity: 7 changes are off by 62%, 72% and 63% of their mean size; the sign is right in 8, 6 and 7 of 10.", "Anatase's soft mode under strain, with no measurement on strained rutile, in r²SCAN+rVV10, PBEsol and the LDA: 3 changes are off by 113%, 121% and 62% of their mean size (mark 50%); the sign is right in 3, 3 and 3 of 3 (mark 100%). That misses.", "The permittivity in a field has no check against measurements for such oxides.", "Undoped oxides' soft modes at room temperature, in r²SCAN+rVV10, PBEsol and the LDA: 11 values are off by a mean 17%, 27% and 15%, or with signs −14%, −27% and −9% (mark 15%). That misses.", "Lattice constants from rutile to RuO₂, IrO₂ and SnO₂, in r²SCAN+rVV10, PBEsol and the LDA: 6 changes are off by 10%, 17% and 16% of their mean size (mark 20%); the sign is right in 6, 6 and 6 of 6 (mark 100%). That passes.", "Undoped oxides' lattice constants at room temperature, in r²SCAN+rVV10, PBEsol and the LDA: 12 values are off by a mean 0.2%, 0.3% and 1.2%, or with signs −0.2%, −0.3% and −1.2% (mark 0.5%). That passes.", "Undoped oxides' optical permittivity, which for the first method is PBEsol's on its structure, in r²SCAN+rVV10, PBEsol and the LDA: 7 values are off by a mean 15%, 16% and 15%, or with signs 15%, 16% and 15% (mark 10%). That misses.", "Undoped oxides' gaps, mostly optical ones, in HSE06, the dielectric-dependent hybrid, r²SCAN+rVV10, PBEsol and the LDA: 18 values are off by a mean 8%, 6%, 29%, 42% and 40%, or with signs −2.6%, 3.0%, −29%, −42% and −40% (mark 10%); 11 changes are off by 38%, 20%, 38%, 48% and 43% of their mean size (mark 50%); the sign is right in 10, 11, 10, 9 and 10 of 11 (mark 80%). That passes.", "Measured films of about Mg₁₃Be₃O₁₆ have a permittivity of 18 (Lee and others), nearly twice MgO's, which this method misses: r²SCAN+rVV10 gives about 9.6, against MgO's 9.5.", "A finer k-mesh moved a soft mode's force constant by up to 0.1 eV/Å² in rutile, anatase and SrTiO₃, which is about 3% of a permittivity of 100, and 30% of one of 1,000. Equivalent axes can differ by as much. Four cases were repeated whole on finer meshes, which moved their gaps by under 1%.", "In the first 63 repeats in Quantum ESPRESSO, with other potentials, PBEsol's 1/ε differed by a median 3%. Soft crystals differed more: KTaO₃'s permittivity was about 330 here and 2,500 there, and BaO's 109 and 75.", "A doped cell is one arrangement, and not an average over them. So the arrangement, and the cell's shape, can decide the sign of a change, and of a trend with the share.", "The learned potential slightly favours polar forms. Of the first 135 cells that were searched again from another seed, two ended lower, by 1 and 4 meV per formula unit. "], "static_permittivity_normal_to_the_film": {"r²SCAN+rVV10": 9.06, "PBEsol": 9.58, "LDA": 9.13}, "static_permittivity_along_a_b_c": {"r²SCAN+rVV10": [9.63, 9.22, 9.95], "PBEsol": [10.3, 9.8, 10.6], "LDA": [9.92, 9.44, 10.0]}, "mean_static_permittivity": {"r²SCAN+rVV10": 9.6, "PBEsol": 10.2, "LDA": 9.8}, "principal_static_permittivities": {"r²SCAN+rVV10": [8.69, 9.09, 11.0], "PBEsol": [9.16, 9.57, 11.9], "LDA": [8.73, 9.04, 11.6]}, "optical_permittivity_along_a_b_c": {"PBEsol on the r²SCAN+rVV10 structure": [3.18, 3.17, 3.17], "PBEsol": [3.2, 3.19, 3.19], "LDA": [3.15, 3.14, 3.14]}, "normal to the film": {"static_permittivity's_numerical_range": {"r²SCAN+rVV10": [9.01, 9.12], "PBEsol": [9.52, 9.65], "LDA": [9.08, 9.19]}, "permittivity_between_fields_of_±1_MV_per_cm": {"r²SCAN+rVV10": 9.06, "PBEsol": 9.58, "LDA": 9.14}, "polarisation_gained_in_each_field_uC_per_cm2": {"r²SCAN+rVV10": [0.71, 0.71], "PBEsol": [0.76, 0.76], "LDA": [0.72, 0.72]}, "energy_stored_in_each_field_J_per_cm3": {"r²SCAN+rVV10": [0.36, 0.36], "PBEsol": [0.38, 0.38], "LDA": [0.36, 0.36]}}, "soft_mode_along_a_b_c_per_cm": {"r²SCAN+rVV10": [393, 393, 400], "PBEsol": [383, 383, 424], "LDA": [387, 387, 397]}, "its_share_of_the_ions'_permittivity": {"r²SCAN+rVV10": [0.09, 0.13, 0.07], "PBEsol": [0.1, 0.08, 0.06], "LDA": [0.1, 0.17, 0.08]}, "the_cell's_lowest_and_highest_optical_vibration_per_cm": {"PBEsol": [168, 946]}, "gap_eV": {"r²SCAN+rVV10": 5.51, "PBEsol": 4.5, "LDA": 4.85, "HSE06": 6.49, "dielectric-dependent hybrid": 7.9}, "dielectric-dependent_hybrid's_share_of_exact_exchange": 0.315, "space_group": {"r²SCAN+rVV10": "P1, whose arrangement is itself polar", "PBEsol": "P1, whose arrangement is itself polar", "LDA": "P1, whose arrangement is itself polar"}, "a_b_c_A": {"r²SCAN+rVV10": [4.151, 4.143, 4.178], "PBEsol": [4.168, 4.163, 4.197], "LDA": [4.115, 4.114, 4.144]}, "angles_deg": {"r²SCAN+rVV10": [91.5, 91.4, 88.5], "PBEsol": [91.4, 91.3, 88.6], "LDA": [91.4, 91.2, 88.7]}, "volume_per_formula_unit_A3": {"r²SCAN+rVV10": 17.94, "PBEsol": 18.19, "LDA": 17.52}, "mean_polar_shift_of_Mg_along_a_b_c_A": {"r²SCAN+rVV10": [-0.05, -0.045, 0.073], "PBEsol": [-0.051, -0.046, 0.074], "LDA": [-0.047, -0.043, 0.068]}, "polarisation_of_the_ions'_shifts_by_formal_charges_uC_per_cm2": {"r²SCAN+rVV10": 51.8, "PBEsol": 50.6, "LDA": 49.7}, "as_a_film": {"normal_along_a_b_c": [0.57, 0.57, 0.58], "mean_stress_in_the_plane_GPa": {"r²SCAN+rVV10": 0.0, "PBEsol": 0.0, "LDA": 0.0}, "energy_over_the_stress-free_cell_meV_per_formula_unit": {"r²SCAN+rVV10": 0.0, "PBEsol": 0.0, "LDA": 0.0}}, "what_explains_them_in_r²SCAN+rVV10": {"by_element": {"Be": {"mean_bond_A": 1.593, "shortest_bond_A": 1.548, "coordination": 2.9, "largest_shift_A": 0.95, "mean_PBEsol_born_charge_along_a_b_c_e": [1.87, 1.85, 1.82]}, "Mg": {"mean_bond_A": 2.079, "shortest_bond_A": 1.969, "coordination": 5.8, "largest_shift_A": 0.25, "mean_PBEsol_born_charge_along_a_b_c_e": [1.98, 1.97, 1.98]}, "O": {"largest_shift_A": 0.3, "mean_PBEsol_born_charge_along_a_b_c_e": [-1.95, -1.94, -1.94]}}, "framework's_bonds": {"ideal": 96, "lost": 12, "new": 0}, "valence_edge": {"over_the_mean_potential_at_the_oxygen_cores_eV": 121.52, "elements'_shares": {"O": 0.97}}, "conduction_edge": {"over_the_mean_potential_at_the_oxygen_cores_eV": 127.03, "elements'_shares": {"O": 0.51, "Mg": 0.33, "Be": 0.16}}}, "changes": {"from": "rock-salt MgO with 4 Be for Mg in 16 formula units, with its cations in a quasi-random order, stress-free", "1000 over the mean static permittivity": {"r²SCAN+rVV10": 0.0, "PBEsol": 0.1, "LDA": 0.0, "methods_agree_on_the_sign": "too close to tell"}, "the gap, in eV": {"r²SCAN+rVV10": 0.0, "PBEsol": 0.0, "LDA": 0.0, "HSE06": 0.0, "dielectric-dependent hybrid": 0.0, "methods_agree_on_the_sign": "too close to tell"}}, "r²SCAN+rVV10_structure": {"cell_A": [[4.155, 4.141, 4.075], [4.252, 4.249, -4.28], [-4.048, 4.142, -4.183]], "fractional_positions": {"Be": "0.2250 0.9210 0.7448; 0.9968 0.9146 0.9790; 0.9861 0.6458 0.7494; 0.7594 0.3907 0.7654", "Mg": "0.0095 0.2615 0.2434; 0.2509 0.2344 0.0048; 0.0000 0.4956 0.4968; 0.4899 0.2496 0.7561; 0.2597 0.5040 0.2473; 0.2539 0.7645 0.4918; 0.5077 0.0064 0.5128; 0.7638 0.0123 0.2529; 0.7650 0.2455 0.5060; 0.5058 0.7677 0.2567; 0.4987 0.5087 0.9989; 0.7325 0.7627 0.9917", "O": "0.0129 0.0178 0.5013; 0.9742 0.2794 0.7474; 0.0026 0.5214 0.9868; 0.5168 0.0088 0.0191; 0.2704 0.0061 0.2687; 0.5190 0.5025 0.5231; 0.0097 0.7744 0.2230; 0.2257 0.5178 0.7476; 0.2499 0.2786 0.4866; 0.5092 0.2629 0.2532; 0.7559 0.0108 0.7647; 0.4580 0.7881 0.7547; 0.2342 0.7857 0.9869; 0.7473 0.5137 0.2470; 0.7383 0.2838 0.9837; 0.7714 0.7632 0.5085"}}, "notes_on_the_results": {"doubts": ["The dopants have one of several orientations to the film, the same at every strain. In the stress-free cell, PBEsol's permittivity is 9.59 normal to this plane, and 9.59 to 11.9 over the planes that are equivalent without dopants or distortions."]}, "run_times": ["a search with the learned potential PET-MAD, 11 runs (32 atoms): 82 to 333 s each on 16 vCPUs (AMD EPYC, Intel Xeon).", "a search with the learned potential PET-MAD, 9 runs (32 atoms): 151 to 281 s each on 32 vCPUs (AMD EPYC, Intel Xeon).", "PBEsol relaxation in VASP, 15 runs (32 atoms): 50 to 190 s each on 32 vCPUs (AMD EPYC, Intel Xeon).", "PBEsol forces on displaced atoms in VASP, 28 runs (32 atoms): 299 to 779 s each on 32 vCPUs (AMD EPYC, Intel Xeon).", "r²SCAN+rVV10 relaxation in VASP, 2 runs (32 atoms): 458 to 549 s each on 32 vCPUs (AMD EPYC).", "PBEsol permittivity and Born charges by perturbation theory in VASP, 4 runs (32 atoms): 184 to 281 s each on 32 vCPUs (AMD EPYC, Intel Xeon).", "r²SCAN+rVV10 forces on displaced atoms in VASP, 12 runs (32 atoms): 187 to 558 s each on 32 vCPUs (AMD EPYC, Intel Xeon).", "r²SCAN+rVV10 relaxation under constant forces in VASP, 4 runs (32 atoms): 285 to 424 s each on 32 vCPUs (AMD EPYC).", "PBEsol relaxation under constant forces in VASP, 4 runs (32 atoms): 57 to 648 s each on 32 vCPUs (AMD EPYC, Intel Xeon).", "LDA relaxation in VASP, 2 runs (32 atoms): 92 to 110 s each on 32 vCPUs (AMD EPYC).", "LDA forces on displaced atoms in VASP, 6 runs (32 atoms): 156 to 405 s each on 32 vCPUs (AMD EPYC, Intel Xeon).", "LDA permittivity and Born charges by perturbation theory in VASP, 2 runs (32 atoms): 254 to 279 s each on 32 vCPUs (AMD EPYC).", "LDA relaxation under constant forces in VASP, 4 runs (32 atoms): 88 to 180 s each on 32 vCPUs (AMD EPYC).", "r²SCAN+rVV10 levels on a fine mesh in VASP (32 atoms): 135 s on 32 vCPUs (AMD EPYC).", "PBEsol levels on a fine mesh in VASP, 3 runs (32 atoms): 98 to 128 s each on 32 vCPUs (AMD EPYC).", "LDA levels on a fine mesh in VASP (32 atoms): 87 s on 32 vCPUs (Intel Xeon).", "HSE06 single point in VASP, 2 runs (32 atoms): 407 to 606 s each on 32 vCPUs (AMD EPYC).", "dielectric-dependent hybrid single point in VASP (32 atoms): 522 s on 32 vCPUs (AMD EPYC)."]}